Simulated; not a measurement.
{"formula": "FeNiIr2", "space_group": "I4/mmm", "property": "relaxed structure and formation energy", "method": {"name": "r²SCAN", "program": "dft", "known_error": "On magnetic metals in our tests, it missed measured formation enthalpies by 0.08 eV per atom and volumes by 2% on average. Its competing phases and elements may have used any of our builds. Put on one zero, their energies agreed within 0.13 meV per atom in nine of ten, but about one magnetic run in fifty ended in another state."}, "notes": ["A learned potential took the relaxation's first steps, and DFT finished it. No distortion of lower symmetry was looked for, except any that an order of spins or orbitals brings, so the crystal may be unstable against one.", "The values with spin–orbit coupling rest on a further run, with no atom moved and the spins started along c. All the others leave it out.", "The hull is built from a list of measured and predicted phases of these elements, in the same method. Most of those were relaxed by a learned potential and then loosely by DFT, which in a few left the potential's cell as it was.", "In our tests the cohesive energies of 22 transition metals missed by 0.4 eV per atom on average, and a compound carries its elements' errors in proportion.", "The states at the Fermi level are averaged over about 0.1 eV.", "The formation energy is relative to ferromagnetic bcc Fe, ferromagnetic fcc Ni and fcc Ir.", "Our list of phases has no other structure of this formula, so none was compared.", "r²SCAN puts the magnetic metals Cr, Fe and Co too low in energy beside many of their compounds, so one that has been made can seem unstable, most of all where that element is among its competing phases. In our tests, the formation energies of CoSb, Co₂P, Zr₂Co, HfCo₂, FeGe, FeSi and Cr₃Si lay about 0.1 to 0.2 eV per atom above measured ones, but those of Pt's alloys with Cr or Fe (CrPt₃, FePt, FePt₃ and Fe₃Pt) lay about as far below.", "r²SCAN can give a metal moments that are too large, or that the real one lacks, and can choose the wrong order."], "caution": "Some of these results are doubtful; see the notes after them.", "values": {"formation_energy_eV_per_atom": -0.088, "energy_above_hull_meV_per_atom": 32, "cohesive_energy_eV_per_atom": 5.98, "band_gap_eV": 0.0, "states_at_fermi_level_per_eV_per_atom": 0.57, "unenhanced_sommerfeld_coefficient_mJ_per_K2_per_mol_of_atoms": 1.34, "density_g_per_cm3": 16.11, "volume_Å3_per_atom": 12.86, "magnetic_order": "antiferromagnetic", "kind_of_order_is_decided_in_this_method": true, "net_moment_μB_per_formula_unit": 0.0, "formation_energy_with_spin_orbit_eV_per_atom": -0.093, "band_gap_with_spin_orbit_eV": 0.0, "states_at_fermi_level_with_spin_orbit_per_eV_per_atom": 0.6, "dimensions_of_bonding": 3, "is_polar": false, "nearest_neighbours_Å": {"Fe–Ir": 2.6, "Ni–Ir": 2.6}, "neighbours": {"Fe": "8 Ir at 2.60 Å and 4 Ni at 2.71 Å [cuboctahedron]", "Ni": "8 Ir at 2.60 Å and 4 Fe at 2.71 Å [cuboctahedron]", "Ir": "4 Fe at 2.60 Å, 4 Ni at 2.60 Å and 4 Ir at 2.71 Å [cuboctahedron]"}, "shortest_distances_of_other_pairs_Å": {"Fe–Fe": 3.83, "Ni–Ni": 3.83}, "lowest_mixture_of_other_formulas": [{"formula": "FeIr7", "space_group": "Fm-3m", "share_of_atoms": 0.444, "formation_energy_eV_per_atom": -0.071, "structure_is_from": "Alexandria"}, {"formula": "FeNi3", "space_group": "Pm-3m", "share_of_atoms": 0.333, "formation_energy_eV_per_atom": -0.13, "structure_is_from": "the Materials Project"}, {"formula": "FeIr", "space_group": "Pm-3m", "share_of_atoms": 0.222, "formation_energy_eV_per_atom": -0.2, "structure_is_by_analogy": true}], "energy_above_that_mixture_meV_per_atom": 32}, "structure": {"cell": {"a": 3.832, "c": 7.005}, "sites": [["Fe", "2a", 0, 0, 0], ["Ni", "2b", 0, 0, 0.5], ["Ir", "4d", 0, 0.5, 0.25]], "relaxed_in": "r²SCAN", "before_relaxation": {"source": "a calculated one from the Alexandria database", "space_group": "I4/mmm", "cell": {"a": 3.803, "c": 7.176}, "sites": [["Fe", "2a", 0, 0, 0], ["Ni", "2b", 0, 0, 0.5], ["Ir", "4d", 0, 0.5, 0.25]]}}, "notes_on_the_results": {"notes": ["A non-collinear magnetic order, of which none was calculated, is likely to be lower."]}, "run_times": {"relaxation_and_ground_state": ["The learned potential PET-OMat, first guess at the structure, which DFT may not use (4 atoms): 8 s on 4 vCPUs (Intel Xeon).", "r²SCAN single point, 2 runs (4 atoms, spin-polarised): 34 s (600 k-points, light settings) and 1.7 min (200 k-points) on 4 vCPUs (Intel Xeon).", "r²SCAN relaxation (4 atoms, 800 k-points, spin-polarised, 5 steps): 27 s on 4 vCPUs (Intel Xeon).", "r²SCAN relaxation, 3 runs (spin-polarised): from 14 s (8 atoms, 392 k-points, 5 steps) to 48 s (8 atoms, 810 k-points, 4 steps) on 16 vCPUs (Intel Xeon), summing to 78 s.", "r²SCAN single point, 9 runs (light settings): from 9 s (4 atoms, 600 k-points) to 35 s (16 atoms, 147 k-points, spin-polarised) on 4 vCPUs (Intel Xeon), summing to 3.1 min.", "r²SCAN single point, 2 runs (spin-polarised): 18 s (8 atoms, 810 k-points) and 21 s (16 atoms, 256 k-points, light settings) on 16 vCPUs (Intel Xeon).", "r²SCAN single point with band energies (8 atoms, 810 k-points, bands at 332 k-points, spin-polarised): 25 s on 16 vCPUs (Intel Xeon).", "r²SCAN single point with density of states (8 atoms, 216 k-points, 1,728-point k-mesh for the density of states, spin-polarised): 19 s on 16 vCPUs (Intel Xeon).", "r²SCAN+SOC single point with density of states (8 atoms, 216 k-points, 1,728-point k-mesh for the density of states): 47 s on 16 vCPUs (Intel Xeon).", "Together these used 79 vCPU-minutes."]}}